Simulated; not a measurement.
{"formula": "K3Pr(PO4)2", "space_group": "P2_1/m", "property": "electric field gradients and quadrupole couplings", "method": {"name": "r²SCAN", "program": "our DFT code", "known_error": "In our tests on 74 crystals, 83 quadrupole couplings of various elements lay typically 10% from the measured ones, and within 25% four times in five, though small ones can be far off."}, "notes": ["The gradients are for atoms at rest. Vzz is the tensor's principal value of largest size. A coupling is the size of eQVzz/h, for the isotope's tabulated quadrupole moment Q (Stone, IAEA, INDC(NDS)-0833, 2021). A site's number counts its element's sites in the structure's order.", "Any hyperfine field from the 4f moments of Pr is left out.", "The remaining notes are on the crystal's structure and ground state.", "Pr is calculated as trivalent, with its 4f electrons held in the core, so their moment and levels are left out. Its PAW file is pslibrary's, regenerated with an added f projector that was set by agreement with VASP.", "Pr's filled 4f level can really lie above the anions' bands, and narrow the gap greatly.", "The gap in r²SCAN is usually too narrow, unless a real 4f level lies inside it."], "values": {"sites": {"K1": {"Vzz_1e21_V_per_m2": -1.76, "asymmetry": 0.03, "Vzz_axis": "at 12° to its shortest bond (to O)", "isotope": "39K", "quadrupole_coupling_size_MHz": 2.57, "highest_NQR_line_MHz": 1.29}, "K2": {"Vzz_1e21_V_per_m2": 1.91, "asymmetry": 0.28, "Vzz_axis": "at 41° to its shortest bond (to O)", "isotope": "39K", "quadrupole_coupling_size_MHz": 2.78, "highest_NQR_line_MHz": 1.41}, "K3": {"Vzz_1e21_V_per_m2": -0.79, "asymmetry": 0.26, "Vzz_axis": "at 20° to its shortest bond (to O)", "isotope": "39K", "quadrupole_coupling_size_MHz": 1.15, "highest_NQR_line_MHz": 0.582}, "Pr": {"Vzz_1e21_V_per_m2": null}, "P1": {"Vzz_1e21_V_per_m2": 0.47, "asymmetry": 0.01}, "P2": {"Vzz_1e21_V_per_m2": -1.85, "asymmetry": 0.31}, "O1": {"Vzz_1e21_V_per_m2": 7.29, "asymmetry": 0.25, "isotope": "17O", "quadrupole_coupling_size_MHz": 4.51, "highest_NQR_line_MHz": 1.34}, "O2": {"Vzz_1e21_V_per_m2": 7.24, "asymmetry": 0.08, "isotope": "17O", "quadrupole_coupling_size_MHz": 4.48, "highest_NQR_line_MHz": 1.34}, "O3": {"Vzz_1e21_V_per_m2": 8.97, "asymmetry": 0.06, "isotope": "17O", "quadrupole_coupling_size_MHz": 5.55, "highest_NQR_line_MHz": 1.66}, "O4": {"Vzz_1e21_V_per_m2": 7.7, "asymmetry": 0.02, "isotope": "17O", "quadrupole_coupling_size_MHz": 4.77, "highest_NQR_line_MHz": 1.43}, "O5": {"Vzz_1e21_V_per_m2": 7.71, "asymmetry": 0.23, "isotope": "17O", "quadrupole_coupling_size_MHz": 4.77, "highest_NQR_line_MHz": 1.42}, "O6": {"Vzz_1e21_V_per_m2": 8.46, "asymmetry": 0.1, "isotope": "17O", "quadrupole_coupling_size_MHz": 5.24, "highest_NQR_line_MHz": 1.57}}}, "structure": {"cell": {"a": 7.459, "b": 5.655, "c": 9.596, "beta": 90.76}, "sites": [["K", "2e", 0.0085, 0.25, 0.1897], ["K", "2e", 0.3003, 0.25, 0.9171], ["K", "2e", 0.8625, 0.25, 0.5951], ["Pr", "2e", 0.5073, 0.25, 0.2932], ["P", "2e", 0.3005, 0.25, 0.5749], ["P", "2e", 0.7374, 0.25, 0.9148], ["O", "2e", 0.216, 0.25, 0.4265], ["O", "2e", 0.5063, 0.25, 0.5576], ["O", "2e", 0.6805, 0.25, 0.0694], ["O", "2e", 0.9408, 0.25, 0.901], ["O", "4f", 0.2421, 0.0268, 0.6548], ["O", "4f", 0.3418, 0.5276, 0.1578]], "relaxed_in": "r²SCAN", "starting_structure": "a calculated one from the Materials Project"}, "ground_state": {"method": "r²SCAN", "program": "our DFT code", "energy_above_hull_meV_per_atom": 0, "magnetic_order_without_4f_moments": "none"}, "notes_on_the_results": {"notes": ["In 10²¹ V/m², Vzz comes out as −11.5 (asymmetry 0.54) at Pr. That isn't given as a value, since the 4f electrons are frozen as a round shell, which leaves out their own gradient."]}, "run_times": {"this_property": ["Our DFT code, r²SCAN single point with electric field gradients (28 atoms, 90 k-points): 10 s on 16 vCPUs (AMD EPYC)."]}}